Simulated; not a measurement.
{"formula": "LaIrAl", "space_group": "Pnma", "property": "Mössbauer parameters", "of": {"nucleus": "193Ir"}, "method": {"name": "r²SCAN", "program": "dft", "known_error": "These runs use's own PAW data, which differ from the ground state's."}, "notes": ["Spin–orbit coupling is left out, which can move the gradients at and beside Ir. In our tests it moved some heavy elements' by next to nothing, and Bi's in Bi₂Se₃ by over half."], "values": {"sites": {"Ir": {"isomer_shift_mm_per_s": 1.6, "quadrupole_splitting_mm_per_s": 4.78, "Vzz_1e21_V_per_m2": 29.7, "asymmetry": 0.51, "Vzz_axis": "at 44° to its shortest bond (to Al)"}}}, "structure": {"cell": {"a": 7.178, "b": 4.281, "c": 8.208}, "sites": [["La", "4c", 0.0368, 0.25, 0.1811], ["Ir", "4c", 0.2762, 0.25, 0.8847], ["Al", "4c", 0.131, 0.25, 0.5585]], "relaxed_in": "r²SCAN", "starting_structure": "a calculated one from the Alexandria database"}, "ground_state": {"method": "r²SCAN", "program": "dft", "energy_above_hull_meV_per_atom": 0, "magnetic_order": "none"}, "notes_on_the_results": {"notes": ["The parameters are for atoms at rest. Velocities are for the γ ray of 73 keV. The splitting has the sign of eQVzz, for the ground level's tabulated quadrupole moment Q of +751 mb (Stone, IAEA, INDC(NDS)-0833, 2021).", "By Löwdin's projections in the DFT code, Ir's d orbitals hold 8.16 electrons, and dxy + dx²−y² − (dxz + dyz)/2 − dz² is −0.04, with z along the axis of Vzz. These counts move charge from anions to cations, so they compare only between sites with like neighbours, and to about 0.03 electron. A positive imbalance makes Vzz more positive, but uneven p orbitals, which aren't counted, often outweigh it.", "The isomer shift is against Ir metal, from the density at the nucleus by a straight line that is fitted to the measured shifts of 7 sites. So few sites make the known error itself unsure, and five of them are complex ions, which we calculated in salts of our own choice."]}, "run_times": {"this_property": ["r²SCAN single point with electric field gradients (12 atoms, 756 k-points): 96 s on 4 vCPUs (Intel Xeon).", "r²SCAN single point with electric field gradients on a coarser k-mesh as a check (12 atoms, 360 k-points): 35 s on 4 vCPUs (Intel Xeon).", "r²SCAN single point (12 atoms, 360 k-points): 13 s on 16 vCPUs (AMD EPYC).", "Together these used 12 vCPU-minutes."]}}